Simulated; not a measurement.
{"formula": "HgOs2F11", "space_group": "C2/m", "property": "orbital make-up of the electronic states", "method": {"name": "r²SCAN, with Löwdin's projections of the states", "program": "our DFT code", "known_error": "In our tests on 61 crystals, our DFT code and VASP agreed within 0.05 eV on a centre and 1 point on a share nine times in ten, but another choice of orbitals often changes a share by 10 to 60% of itself, and typically moves a centre by 0.1 eV, or by 0.3 for an early metal's d and 0.7 for a metal's p."}, "notes": ["Our DFT code projects the states on free atoms' orbitals, made orthogonal by Löwdin's method, and our own script averages over energy, so counts and shares are approximate.", "A shell's centre is the mean energy of the middle 80% of its filled states, over all its element's atoms, and its marks are the means around their 10% and 90% points. Its count includes its share of the bonds, so a formally empty shell has one too.", "What a shell has below the lowest energy that is counted, as in the 2s bands of N, O and F, is left out, so its count can be short.", "Energies are from the valence-band top, and states are counted down to −12 eV, or −17 for Hg 5d. A shell may have gaps between its marks, so its centre is a mean and needn't be a level. Weight in a distant band can pull a mark far out, and the centre too.", "The shares of the highest filled and the lowest empty state are means over any states that are degenerate with them. Those within 0.3 eV can differ, since a flatter band nearby can outweigh that state.", "These states are calculated without spin–orbit coupling, which would split Hg 5d and Os 5d.", "The remaining notes are on the crystal's structure and ground state.", "The magnetic orders were compared without spin–orbit coupling, which is strong on Os, and can change which is lowest.", "r²SCAN can choose the wrong magnetic order, or give one to a crystal that really has none."], "caution": "Some of these results are doubtful; see the notes after them.", "values": {"filled_shells": {"Hg 5d": {"electrons_per_atom": 10.0, "centre_eV": -4.89, "lower_mark_eV": -5.6, "upper_mark_eV": -4.0}, "Os 5d": {"electrons_per_atom": 5.0, "centre_eV": -5.06, "lower_mark_eV": -7.9, "upper_mark_eV": -0.8}, "F 2p": {"electrons_per_atom": 5.5, "centre_eV": -4.88, "lower_mark_eV": -7.3, "upper_mark_eV": -3.1}}, "shares_within_0.3_eV_of_the_valence_band_top_percent": {"F 2p": 13, "Os 5d": 11, "the rest": 76}, "shares_within_0.3_eV_of_the_conduction_band_bottom_percent": {"Os 5d": 18, "F 2p": 14, "the rest": 69}, "shares_of_the_highest_filled_state_percent": {"F 2p": 15, "Os 5d": 14, "the rest": 70}, "shares_of_the_lowest_empty_state_percent": {"Os 5d": 13, "F 2p": 10, "the rest": 77}}, "structure": {"cell": {"a": 13.115, "b": 10.727, "c": 9.168, "beta": 134.32}, "sites": [["Hg", "4g", 0, 0.2465, 0], ["Os", "4i", 0.1672, 0, 0.5294], ["Os", "4i", 0.3331, 0, 0.1954], ["F", "2c", 0, 0, 0.5], ["F", "2d", 0, 0.5, 0.5], ["F", "4i", 0.1792, 0, 0.919], ["F", "4i", 0.32, 0, 0.5578], ["F", "8j", 0.0744, 0.1258, 0.3298], ["F", "8j", 0.0758, 0.375, 0.8229], ["F", "8j", 0.245, 0.377, 0.2671], ["F", "8j", 0.2461, 0.1235, 0.2244]], "relaxed_in": "r²SCAN", "starting_structure": "a calculated one from the Alexandria database"}, "ground_state": {"method": "r²SCAN", "program": "our DFT code", "energy_above_hull_meV_per_atom": 32, "magnetic_order": "antiferromagnetic"}, "notes_on_the_results": {"notes": ["The rest of the states lies in shells that aren't named, such as most elements' outer s, or in no orbital, as between the atoms. At the valence-band top and conduction-band bottom it is so large that the named shells are a poor description. Most metals' empty p shells aren't projected on, so their neighbours' counts and shares take in part of that weight.", "The remaining notes are on the crystal's structure and ground state.", "The crystal's relaxation began in space group I4/mcm with 28 atoms in the primitive cell, and didn't keep that symmetry.", "Against the structure on which the magnetic orders were first compared, the lowest one's relaxation strains the crystal by up to 1.2% and shifts atoms by up to 0.40 Å.", "Without a U, the gap in r²SCAN of a compound with moments on an open d shell can be several times too narrow."]}, "run_times": {"this_property": ["Our DFT code, r²SCAN single point with density of states (56 atoms, 48 k-points, 245-point k-mesh for the density of states, spin-polarised): 4.3 min on 16 vCPUs (AMD EPYC)."]}}